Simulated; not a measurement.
{"material": "amorphous SiO₂/largely crystalline HfO₂ with an oxide layer of 50% Ce and 50% Li", "family": "dipole layers between amorphous silica and largely crystalline hafnia", "design": {"dopant": "Li", "codopant": "Ce", "share": 50}, "added_cations_1e14_per_cm2": {"Ce": 3.63, "Li": 3.63}, "method": "Learned potentials made this structure. NEP89 quenched the two films, and PET-MAD relaxed them, and then, with every mass set to 25 u, melted the middle of the stack at 5000 K, held it at 3200 K for 4.5 ps, cooled it to 1400 K in 9 ps and then to 100 K, and relaxed it. r²SCAN at 500 eV (PAW, Γ point, dipole correction) then relaxed it for up to 12 steps, towards 0.12 eV/Å. Atoms tagged 0 stayed where the potentials put them, and those tagged 2 moved as one body. The undoped stacks' and crystalline oxides' values were calculated beforehand in the DFT code, with the same PAW files. A threshold shift is the vacuum step of a blank, which is the same stack with a layer of HfO₂, less this stack's.", "check_against_measurements": "This method missed its check: for six elements, differences between mean shifts were 0.32 V off, where 0.25 was allowed and predicting no change gives 0.44. That supports a large change's direction, and not its size. The other quantities are unchecked. No measured shift was compared for Ce. No measured shift was compared for Li.", "limits": "There is no silicon channel, gate metal or fixed charge, and the layer was put at the interface by hand. The potentials have no explicit long-range electrostatics. PET-MAD's energies favour large dipoles more than r²SCAN's do, so it probably exaggerates differences between layers. The slab's free faces can set its gap. The melt's height is fixed by an assumed volume for each oxide, which the added thickness mostly repeats.", "note": "This is one small glass. Its step scatters from glass to glass by 0.6 to 1.2 V, depending on the layer, so only the mean of many is a prediction. A state's shares are as the DFT code divides it among the atoms, and another division would give other shares.", "zero_of_the_shifts": "The blank only adds HfO₂ to HfO₂, which should shift nothing, yet its vacuum step lies 0.26 ± 0.05 V from that of the stack with no layer, for an unknown cause. So the zero of these shifts is unsure by about that much, and those from the blank were mostly more negative than the measured ones.", "threshold_shift_of_all_cells_V": {"mean": -0.729, "standard_error": 0.064, "cells": 121, "mean_from_the_stack_with_no_layer": -0.467}, "r2SCAN": {"vacuum_step_hafnia_less_silica_eV": -1.088, "slab_gap_eV": 1.562, "highest_filled_state_shares": {"O": 0.93, "Si": 0.0, "Hf": 0.05, "Ce": 0.02, "Li": 0.0}, "lowest_empty_state_shares": {"O": 0.05, "Si": 0.0, "Hf": 0.0, "Ce": 0.94, "Li": 0.0}, "threshold_shift_V": -0.431, "largest_force_left_eV_per_angstrom": 0.987, "dopants": {"Ce": {"effective_coordination_number": 5.28, "oxygen_bond_angstrom": 2.239, "share_of_its_oxygens_on_Si": 0.29, "share_of_its_oxygens_on_Hf": 0.67}, "Li": {"effective_coordination_number": 3.42, "oxygen_bond_angstrom": 1.94, "share_of_its_oxygens_on_Si": 0.69, "share_of_its_oxygens_on_Hf": 0.38}}, "Si_O_Si_bridges": 41, "oxygens_on_one_Si": 14, "O_O_bonds": 0}, "structure_from_the_learned_potentials": {"cell_angstrom": [10.5, 10.5, 28.0], "elements": "O Si O Si O O O Si O O Si Si O O Si Si O Si O Si O O O O O O Si O O Si Si O Si O O O O O O O O O Si O Si Si Si Si O O O O O O O O Si Si O O O O Si Si O O Si O O O O Si O O Hf O Hf O O O O O O O Hf Hf O Hf O O O O O O O O O O O Hf O Hf O O O Hf Hf O Hf O Hf O O O O Hf O O O O O Hf Hf Hf O Hf O Hf O O O O O Hf Hf O Hf Hf Hf O Hf O Hf O Ce O Ce O Li Ce Ce O Li Li O O O O O O Li O", "tags": "100110101110011100010110001110011100100000011001011110001000101100111110121121111111111222122111222222212111222122212121222111112221211222211122111111111111111111", "positions_angstrom": [[5.701, 1.238, 12.01], [8.084, 5.656, 6.489], [2.458, 1.23, 7.685], [1.527, 2.179, 10.967], [3.912, 6.125, 9.906], [4.621, 7.228, 5.394], [5.214, 3.6, 11.682], [8.967, 0.831, 7.073], [6.804, 6.065, 12.35], [6.112, 7.957, 10.376], [2.383, 4.591, 13.812], [7.81, 8.662, 6.69], [7.625, 8.585, 8.324], [9.418, 4.39, 9.966], [2.945, 6.28, 11.301], [6.595, 9.191, 9.412], [8.011, 5.58, 8.117], [2.859, 3.557, 5.656], [8.404, 7.239, 6.162], [5.409, 4.146, 18.28], [5.014, 1.647, 7.132], [8.432, 6.766, 10.442], [1.975, 9.046, 15.367], [6.356, 9.006, 6.058], [0.539, 3.223, 7.853], [4.599, 8.04, 7.857], [6.218, 2.482, 11.095], [0.012, 2.639, 11.508], [0.038, 7.674, 17.208], [5.016, 5.669, 5.808], [3.93, 6.607, 8.284], [7.389, 10.212, 10.381], [1.237, 7.379, 9.125], [2.263, 4.977, 12.157], [9.648, 1.973, 6.124], [4.716, 5.544, 7.386], [2.224, 3.056, 9.789], [10.43, 6.488, 8.841], [6.643, 5.344, 5.724], [5.637, 10.237, 8.647], [2.336, 6.854, 8.041], [2.965, 3.714, 7.267], [6.07, 1.26, 8.279], [7.819, 2.798, 11.292], [7.226, 7.268, 11.361], [10.417, 3.417, 6.335], [4.815, 8.59, 6.328], [8.342, 9.873, 11.629], [9.85, 0.458, 8.368], [9.813, 9.767, 10.898], [8.197, 9.48, 15.579], [2.484, 2.015, 12.216], [1.694, 7.119, 10.664], [3.967, 4.629, 5.061], [7.546, 1.38, 7.631], [0.984, 8.976, 8.933], [7.842, 5.243, 13.453], [3.644, 0.997, 6.543], [3.87, 9.921, 6.113], [9.304, 4.615, 6.104], [3.967, 4.149, 13.949], [1.226, 3.705, 5.352], [9.064, 5.812, 9.318], [9.203, 3.63, 11.356], [8.76, 9.914, 6.285], [3.258, 1.998, 5.296], [0.18, 10.231, 9.568], [7.819, 8.467, 12.31], [5.964, 2.265, 9.511], [9.132, 4.679, 12.593], [8.374, 0.466, 12.763], [2.073, 2.758, 8.22], [8.78, 5.35, 19.014], [3.506, 9.201, 21.117], [8.904, 3.798, 17.617], [8.753, 7.862, 19.236], [1.754, 8.087, 21.403], [1.798, 7.763, 19.254], [1.798, 2.481, 19.252], [5.384, 6.576, 15.046], [0.174, 10.258, 17.113], [5.358, 2.682, 19.003], [6.406, 0.783, 16.898], [10.129, 1.238, 14.377], [3.404, 0.98, 18.841], [3.621, 6.478, 18.812], [5.351, 9.205, 15.009], [0.004, 0.174, 22.506], [8.753, 4.271, 22.932], [5.252, 4.271, 22.939], [1.842, 5.283, 18.846], [8.756, 1.465, 22.881], [1.756, 9.525, 22.929], [5.287, 7.702, 19.224], [0.134, 2.429, 17.254], [4.109, 4.63, 17.429], [0.003, 9.201, 21.116], [8.753, 9.523, 22.931], [5.254, 6.714, 22.882], [3.505, 5.421, 22.508], [0.001, 1.424, 20.921], [3.506, 0.17, 22.508], [1.751, 6.715, 22.874], [10.436, 5.041, 17.091], [1.75, 1.467, 22.878], [0.041, 1.122, 18.78], [0.063, 6.372, 18.791], [5.202, 0.132, 19.318], [7.004, 0.172, 22.508], [3.506, 3.951, 21.117], [8.752, 2.836, 21.406], [3.563, 10.024, 17.342], [7.0, 3.952, 21.118], [3.506, 1.424, 20.926], [5.254, 9.522, 22.935], [6.967, 7.849, 15.156], [6.999, 6.675, 20.926], [8.638, 0.019, 18.686], [7.002, 9.203, 21.116], [3.2, 1.961, 16.987], [0.004, 6.673, 20.921], [8.753, 8.086, 21.405], [7.002, 5.42, 22.51], [1.846, 8.92, 17.468], [5.334, 5.273, 19.435], [8.969, 9.013, 17.375], [3.317, 0.827, 14.389], [4.693, 0.391, 15.864], [1.757, 4.273, 22.931], [3.505, 6.674, 20.924], [5.257, 1.465, 22.884], [7.374, 7.532, 17.082], [8.755, 6.712, 22.875], [4.323, 2.254, 13.096], [7.032, 6.535, 18.855], [0.005, 3.949, 21.116], [5.254, 8.084, 21.407], [1.756, 2.835, 21.404], [0.005, 5.421, 22.505], [3.776, 6.996, 12.49], [6.819, 1.009, 18.823], [8.262, 2.706, 16.121], [5.253, 2.834, 21.408], [7.002, 1.426, 20.924], [3.522, 7.612, 14.736], [8.296, 6.445, 14.456], [7.742, 1.424, 14.706], [1.709, 10.413, 19.057], [5.524, 4.558, 15.152], [1.35, 1.07, 15.25], [1.94, 3.807, 17.218], [8.734, 2.534, 19.186], [0.21, 6.319, 15.566], [10.1, 1.051, 12.546], [7.009, 4.056, 14.066], [6.818, 4.547, 17.565], [1.231, 0.751, 10.248], [5.576, 1.849, 14.698], [3.15, 7.324, 17.06], [2.0, 5.92, 14.694], [5.109, 5.197, 12.646], [1.617, 3.399, 14.671]]}, "structure_after_r2SCAN": {"cell_angstrom": [10.5, 10.5, 28.0], "elements": "O Si O Si O O O Si O O Si Si O O Si Si O Si O Si O O O O O O Si O O Si Si O Si O O O O O O O O O Si O Si Si Si Si O O O O O O O O Si Si O O O O Si Si O O Si O O O O Si O O Hf O Hf O O O O O O O Hf Hf O Hf O O O O O O O O O O O Hf O Hf O O O Hf Hf O Hf O Hf O O O O Hf O O O O O Hf Hf Hf O Hf O Hf O O O O O Hf Hf O Hf Hf Hf O Hf O Hf O Ce O Ce O Li Ce Ce O Li Li O O O O O O Li O", "tags": "100110101110011100010110001110011100100000011001011110001000101100111110121121111111111222122111222222212111222122212121222111112221211222211122111111111111111111", "positions_angstrom": [[5.606, 1.302, 11.778], [8.084, 5.656, 6.489], [2.458, 1.23, 7.685], [1.606, 2.168, 10.941], [3.99, 6.131, 9.862], [4.621, 7.228, 5.394], [5.489, 3.762, 11.638], [8.967, 0.831, 7.073], [7.036, 6.07, 12.391], [6.179, 7.975, 10.426], [2.721, 4.842, 13.754], [7.81, 8.662, 6.69], [7.625, 8.585, 8.324], [9.393, 4.389, 9.913], [3.081, 6.374, 11.24], [6.616, 9.203, 9.424], [8.011, 5.58, 8.117], [2.859, 3.557, 5.656], [8.404, 7.239, 6.162], [6.169, 4.523, 17.982], [5.014, 1.647, 7.132], [8.507, 6.832, 10.434], [2.689, 9.381, 15.186], [6.356, 9.006, 6.058], [0.539, 3.223, 7.853], [4.599, 8.04, 7.857], [6.318, 2.536, 10.992], [0.084, 2.626, 11.408], [0.716, 7.969, 16.985], [5.016, 5.669, 5.808], [3.93, 6.607, 8.284], [7.414, 10.237, 10.377], [1.242, 7.382, 9.122], [2.477, 5.076, 12.114], [9.648, 1.973, 6.124], [4.716, 5.544, 7.386], [2.284, 3.07, 9.778], [10.43, 6.488, 8.841], [6.643, 5.344, 5.724], [5.637, 10.237, 8.647], [2.336, 6.854, 8.041], [2.965, 3.714, 7.267], [6.07, 1.26, 8.279], [7.922, 2.745, 11.291], [7.326, 7.312, 11.39], [10.417, 3.417, 6.335], [4.815, 8.59, 6.328], [8.363, 9.969, 11.645], [9.85, 0.458, 8.368], [9.844, 9.864, 10.915], [8.863, 9.693, 15.339], [2.548, 2.068, 12.216], [1.774, 7.156, 10.645], [3.967, 4.629, 5.061], [7.546, 1.38, 7.631], [0.984, 8.976, 8.933], [8.171, 5.375, 13.476], [3.644, 0.997, 6.543], [3.87, 9.921, 6.113], [9.304, 4.615, 6.104], [4.297, 4.383, 13.869], [1.226, 3.705, 5.352], [9.062, 5.83, 9.309], [9.286, 3.614, 11.3], [8.76, 9.914, 6.285], [3.258, 1.998, 5.296], [0.212, 10.255, 9.558], [7.884, 8.538, 12.347], [6.033, 2.372, 9.42], [9.316, 4.661, 12.532], [8.408, 0.561, 12.77], [2.073, 2.758, 8.22], [9.543, 5.673, 18.86], [4.267, 9.576, 20.88], [9.606, 4.143, 17.473], [9.476, 8.195, 18.993], [2.514, 8.461, 21.165], [2.534, 8.101, 19.026], [2.538, 2.828, 19.008], [5.948, 6.851, 14.856], [0.826, 10.565, 16.853], [6.184, 3.085, 18.734], [6.871, 0.902, 16.59], [10.317, 1.626, 14.165], [4.123, 1.228, 18.667], [4.358, 6.897, 18.594], [5.86, 9.446, 14.748], [0.765, 0.548, 22.268], [9.514, 4.646, 22.694], [6.013, 4.645, 22.702], [2.643, 5.601, 18.642], [9.516, 1.84, 22.643], [2.517, 9.9, 22.692], [6.026, 8.072, 18.988], [0.831, 2.709, 17.002], [4.925, 4.876, 17.009], [0.764, 9.576, 20.879], [9.513, 9.898, 22.694], [6.014, 7.088, 22.644], [4.266, 5.796, 22.27], [0.762, 1.798, 20.683], [4.267, 0.545, 22.271], [2.512, 7.09, 22.637], [11.189, 5.314, 16.941], [2.511, 1.841, 22.64], [0.696, 1.429, 18.556], [0.826, 6.677, 18.583], [5.983, 0.537, 19.099], [7.765, 0.546, 22.27], [4.267, 4.326, 20.879], [9.513, 3.21, 21.168], [4.286, 10.19, 17.283], [7.761, 4.327, 20.881], [4.266, 1.799, 20.688], [6.015, 9.897, 22.697], [7.529, 8.171, 14.932], [7.759, 7.05, 20.688], [9.314, 0.373, 18.401], [7.762, 9.577, 20.878], [3.973, 2.193, 16.856], [0.764, 7.048, 20.684], [9.513, 8.461, 21.168], [7.763, 5.795, 22.272], [2.495, 9.246, 17.242], [6.001, 5.635, 19.14], [9.616, 9.298, 17.137], [3.608, 1.146, 14.354], [5.105, 0.575, 15.664], [2.517, 4.648, 22.694], [4.266, 7.049, 20.686], [6.018, 1.84, 22.646], [8.008, 7.855, 16.865], [9.516, 7.087, 22.638], [4.476, 2.434, 12.986], [7.771, 6.873, 18.633], [0.766, 4.324, 20.879], [6.015, 8.459, 21.169], [2.516, 3.21, 21.167], [0.766, 5.796, 22.267], [4.026, 7.092, 12.33], [7.53, 1.427, 18.452], [8.597, 2.575, 16.607], [6.014, 3.209, 21.171], [7.763, 1.801, 20.686], [4.087, 7.832, 14.552], [8.768, 6.642, 14.288], [8.056, 1.836, 14.697], [2.352, 10.738, 18.827], [5.805, 4.894, 15.129], [1.588, 1.42, 14.985], [2.711, 4.047, 17.103], [9.581, 2.907, 19.033], [0.837, 6.614, 15.498], [10.159, 1.008, 12.443], [7.506, 4.217, 14.349], [7.617, 5.004, 17.38], [1.318, 0.739, 10.218], [5.931, 2.018, 14.405], [3.767, 7.59, 16.815], [2.442, 6.199, 14.591], [5.28, 5.379, 12.476], [1.965, 3.655, 14.593]]}, "run_times": ["melt and quench of 2 cells with the learned potential PET-MAD, 64 runs (162 atoms): 2,129 to 5,358 s each on 4 vCPUs (AMD EPYC, Intel Xeon).", "r²SCAN relaxation, 128 runs (162 atoms): 332 to 5,263 s each on 16 vCPUs (AMD EPYC, Intel Xeon).", "HSE06 single point, 4 runs (162 atoms): 456 to 1,578 s each on 16 vCPUs (AMD EPYC, Intel Xeon)."]}